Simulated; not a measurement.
{"series": "dissociative adsorption, as the face changes (reaction: PH₂C(CH₃)₃(g) → PHC(CH₃)₃* + H*; crystal: Ge; cover of the other sites: H)", "what_changes": "the face", "about": "These values are gathered from the members' own records, and the series may have further members that aren't given here. A pair of members is compared in the methods that have both. The methods disagree on it if two put it in opposite orders, each by more than any stated margin, and it's otherwise too close to tell if one is within that margin. Signs are counted likewise. A percentage is null where the mean size is within the margin. Agreement between methods doesn't show that they're right.", "quantities": [{"quantity": "the barrier from the lowest earlier minimum on the surface to the saddle, in eV", "methods_and_checks": ["Plane-wave PAW DFT on slabs in the DFT code, with no zero-point terms. A learned potential proposed the structures, r²SCAN+rVV10 converged them, and any other method is a single point on those. This sort of step missed our check against measurements. Against 3 measured activation energies of hydrides' and HCl's sticking on Si(001) and Ge(001), with zero-point terms added and the lowest of our mechanisms for each, r²SCAN+rVV10 was off by 0.33 eV on average (98% of their mean size), and too low in each. On the same structures the error was 0.26 eV (77%) in HSE06-D3(BJ), 0.21 eV (62%) in rev-vdW-DF2, 0.19 eV (57%) in RPBE. An apparent activation energy of sticking is only a rough measure of the saddle's energy from the gas. RPBE has no dispersion term, so can put a state that dispersion binds, as it does a large adsorbed molecule, far too high. The methods' agreement is therefore also counted without it. A value “on a cluster” is a hybrid's on the slab, corrected to the named method on a cluster that is cut from it, and so isn't independent of that hybrid's."], "members": [{"member": "(001)-2×1, at the two atoms of one dimer (bare Ge and bare Ge)", "r²SCAN+rVV10": 0.81, "HSE06-D3(BJ)": 0.91, "rev-vdW-DF2": 0.83, "RPBE": 0.74, "ωB97M-V on a cluster": 1.18}, {"member": "(110), at two bonded surface atoms (bare Ge and bare Ge)", "r²SCAN+rVV10": 0.98, "HSE06-D3(BJ)": 1.12, "rev-vdW-DF2": 1.02, "RPBE": 0.94, "ωB97M-V on a cluster": 1.37}], "agreement": {"margin": 0.03, "all methods but RPBE and ωB97M-V on a cluster": {"on_each_member's_sign": {"agree": 2, "disagree": 0}, "on_each_pair's_order": {"agree": 1, "disagree": 0}}, "all methods": {"on_each_member's_sign": {"agree": 2, "disagree": 0}, "on_each_pair's_order": {"agree": 1, "disagree": 0}}, "HSE06-D3(BJ) against r²SCAN+rVV10": {"on_each_member's_sign": {"agree": 2, "disagree": 0}, "on_each_pair's_order": {"agree": 1, "disagree": 0}, "mean_difference": 0.12, "mean_absolute_difference_as_percent_of_the_mean_size": 13.4, "mean_absolute_difference_in_changes_between_members_as_percent_of_their_mean_size": 23.5}, "rev-vdW-DF2 against r²SCAN+rVV10": {"on_each_member's_sign": {"agree": 2, "disagree": 0}, "on_each_pair's_order": {"agree": 1, "disagree": 0}, "mean_difference": 0.03, "mean_absolute_difference_as_percent_of_the_mean_size": 3.4, "mean_absolute_difference_in_changes_between_members_as_percent_of_their_mean_size": 11.8}, "RPBE against r²SCAN+rVV10": {"on_each_member's_sign": {"agree": 2, "disagree": 0}, "on_each_pair's_order": {"agree": 1, "disagree": 0}, "mean_difference": -0.055, "mean_absolute_difference_as_percent_of_the_mean_size": 6.1, "mean_absolute_difference_in_changes_between_members_as_percent_of_their_mean_size": 17.6}, "ωB97M-V on a cluster against r²SCAN+rVV10": {"on_each_member's_sign": {"agree": 2, "disagree": 0}, "on_each_pair's_order": {"agree": 1, "disagree": 0}, "mean_difference": 0.38, "mean_absolute_difference_as_percent_of_the_mean_size": 42.5, "mean_absolute_difference_in_changes_between_members_as_percent_of_their_mean_size": 11.8}}}, {"quantity": "the largest rise on the whole way from the reactants to the products, any desorption included, in eV", "methods_and_checks": ["Plane-wave PAW DFT on slabs in the DFT code, with no zero-point terms. A learned potential proposed the structures, r²SCAN+rVV10 converged them, and any other method is a single point on those. This sort of step missed our check against measurements. Against 3 measured activation energies of hydrides' and HCl's sticking on Si(001) and Ge(001), with zero-point terms added and the lowest of our mechanisms for each, r²SCAN+rVV10 was off by 0.33 eV on average (98% of their mean size), and too low in each. On the same structures the error was 0.26 eV (77%) in HSE06-D3(BJ), 0.21 eV (62%) in rev-vdW-DF2, 0.19 eV (57%) in RPBE. An apparent activation energy of sticking is only a rough measure of the saddle's energy from the gas. RPBE has no dispersion term, so can put a state that dispersion binds, as it does a large adsorbed molecule, far too high. The methods' agreement is therefore also counted without it. A value “on a cluster” is a hybrid's on the slab, corrected to the named method on a cluster that is cut from it, and so isn't independent of that hybrid's."], "members": [{"member": "(001)-2×1, at the two atoms of one dimer (bare Ge and bare Ge)", "r²SCAN+rVV10": 0.81, "HSE06-D3(BJ)": 0.91, "rev-vdW-DF2": 0.83, "RPBE": 0.74, "ωB97M-V on a cluster": 1.18}, {"member": "(110), at two bonded surface atoms (bare Ge and bare Ge)", "r²SCAN+rVV10": 0.98, "HSE06-D3(BJ)": 1.12, "rev-vdW-DF2": 1.02, "RPBE": 0.94, "ωB97M-V on a cluster": 1.37}], "agreement": {"margin": 0.03, "all methods but RPBE and ωB97M-V on a cluster": {"on_each_member's_sign": {"agree": 2, "disagree": 0}, "on_each_pair's_order": {"agree": 1, "disagree": 0}}, "all methods": {"on_each_member's_sign": {"agree": 2, "disagree": 0}, "on_each_pair's_order": {"agree": 1, "disagree": 0}}, "HSE06-D3(BJ) against r²SCAN+rVV10": {"on_each_member's_sign": {"agree": 2, "disagree": 0}, "on_each_pair's_order": {"agree": 1, "disagree": 0}, "mean_difference": 0.12, "mean_absolute_difference_as_percent_of_the_mean_size": 13.4, "mean_absolute_difference_in_changes_between_members_as_percent_of_their_mean_size": 23.5}, "rev-vdW-DF2 against r²SCAN+rVV10": {"on_each_member's_sign": {"agree": 2, "disagree": 0}, "on_each_pair's_order": {"agree": 1, "disagree": 0}, "mean_difference": 0.03, "mean_absolute_difference_as_percent_of_the_mean_size": 3.4, "mean_absolute_difference_in_changes_between_members_as_percent_of_their_mean_size": 11.8}, "RPBE against r²SCAN+rVV10": {"on_each_member's_sign": {"agree": 2, "disagree": 0}, "on_each_pair's_order": {"agree": 1, "disagree": 0}, "mean_difference": -0.055, "mean_absolute_difference_as_percent_of_the_mean_size": 6.1, "mean_absolute_difference_in_changes_between_members_as_percent_of_their_mean_size": 17.6}, "ωB97M-V on a cluster against r²SCAN+rVV10": {"on_each_member's_sign": {"agree": 2, "disagree": 0}, "on_each_pair's_order": {"agree": 1, "disagree": 0}, "mean_difference": 0.38, "mean_absolute_difference_as_percent_of_the_mean_size": 42.5, "mean_absolute_difference_in_changes_between_members_as_percent_of_their_mean_size": 11.8}}}, {"quantity": "the saddle's energy from the gas, in eV", "methods_and_checks": ["Plane-wave PAW DFT on slabs in the DFT code, with no zero-point terms. A learned potential proposed the structures, r²SCAN+rVV10 converged them, and any other method is a single point on those. This sort of step missed our check against measurements. Against 3 measured activation energies of hydrides' and HCl's sticking on Si(001) and Ge(001), with zero-point terms added and the lowest of our mechanisms for each, r²SCAN+rVV10 was off by 0.33 eV on average (98% of their mean size), and too low in each. On the same structures the error was 0.26 eV (77%) in HSE06-D3(BJ), 0.21 eV (62%) in rev-vdW-DF2, 0.19 eV (57%) in RPBE. An apparent activation energy of sticking is only a rough measure of the saddle's energy from the gas. RPBE has no dispersion term, so can put a state that dispersion binds, as it does a large adsorbed molecule, far too high. The methods' agreement is therefore also counted without it. A value “on a cluster” is a hybrid's on the slab, corrected to the named method on a cluster that is cut from it, and so isn't independent of that hybrid's."], "members": [{"member": "(001)-2×1, at the two atoms of one dimer (bare Ge and bare Ge)", "r²SCAN+rVV10": -0.69, "HSE06-D3(BJ)": -0.75, "rev-vdW-DF2": -0.44, "RPBE": 0.33, "ωB97M-V on a cluster": -0.36}, {"member": "(110), at two bonded surface atoms (bare Ge and bare Ge)", "r²SCAN+rVV10": -0.4, "HSE06-D3(BJ)": -0.45, "rev-vdW-DF2": -0.1, "RPBE": 0.69, "ωB97M-V on a cluster": -0.06}], "agreement": {"margin": 0.03, "all methods but RPBE and ωB97M-V on a cluster": {"on_each_member's_sign": {"agree": 2, "disagree": 0}, "on_each_pair's_order": {"agree": 1, "disagree": 0}}, "all methods": {"on_each_member's_sign": {"agree": 0, "disagree": 2}, "on_each_pair's_order": {"agree": 1, "disagree": 0}}, "HSE06-D3(BJ) against r²SCAN+rVV10": {"on_each_member's_sign": {"agree": 2, "disagree": 0}, "on_each_pair's_order": {"agree": 1, "disagree": 0}, "mean_difference": -0.055, "mean_absolute_difference_as_percent_of_the_mean_size": 10.1, "mean_absolute_difference_in_changes_between_members_as_percent_of_their_mean_size": 3.4}, "rev-vdW-DF2 against r²SCAN+rVV10": {"on_each_member's_sign": {"agree": 2, "disagree": 0}, "on_each_pair's_order": {"agree": 1, "disagree": 0}, "mean_difference": 0.275, "mean_absolute_difference_as_percent_of_the_mean_size": 50.5, "mean_absolute_difference_in_changes_between_members_as_percent_of_their_mean_size": 17.2}, "RPBE against r²SCAN+rVV10": {"on_each_member's_sign": {"agree": 0, "disagree": 2}, "on_each_pair's_order": {"agree": 1, "disagree": 0}, "mean_difference": 1.05, "mean_absolute_difference_as_percent_of_the_mean_size": 193.6, "mean_absolute_difference_in_changes_between_members_as_percent_of_their_mean_size": 24.1}, "ωB97M-V on a cluster against r²SCAN+rVV10": {"on_each_member's_sign": {"agree": 2, "disagree": 0}, "on_each_pair's_order": {"agree": 1, "disagree": 0}, "mean_difference": 0.335, "mean_absolute_difference_as_percent_of_the_mean_size": 61.5, "mean_absolute_difference_in_changes_between_members_as_percent_of_their_mean_size": 3.4}}}, {"quantity": "the adsorption energy, in eV", "methods_and_checks": ["Plane-wave PAW DFT on slabs in the DFT code, with no zero-point terms. A learned potential proposed the structures, r²SCAN+rVV10 converged them, and any other method is a single point on those. This sort of step missed our check against measurements. Against 3 measured activation energies of hydrides' and HCl's sticking on Si(001) and Ge(001), with zero-point terms added and the lowest of our mechanisms for each, r²SCAN+rVV10 was off by 0.33 eV on average (98% of their mean size), and too low in each. On the same structures the error was 0.26 eV (77%) in HSE06-D3(BJ), 0.21 eV (62%) in rev-vdW-DF2, 0.19 eV (57%) in RPBE. An apparent activation energy of sticking is only a rough measure of the saddle's energy from the gas. RPBE has no dispersion term, so can put a state that dispersion binds, as it does a large adsorbed molecule, far too high. The methods' agreement is therefore also counted without it. A value “on a cluster” is a hybrid's on the slab, corrected to the named method on a cluster that is cut from it, and so isn't independent of that hybrid's."], "members": [{"member": "(001)-2×1, at the two atoms of one dimer (bare Ge and bare Ge)", "r²SCAN+rVV10": -1.51, "HSE06-D3(BJ)": -1.66, "rev-vdW-DF2": -1.27, "RPBE": -0.41, "ωB97M-V on a cluster": -1.54}, {"member": "(110), at two bonded surface atoms (bare Ge and bare Ge)", "r²SCAN+rVV10": -1.37, "HSE06-D3(BJ)": -1.57, "rev-vdW-DF2": -1.12, "RPBE": -0.25, "ωB97M-V on a cluster": -1.44}], "agreement": {"margin": 0.03, "all methods but RPBE and ωB97M-V on a cluster": {"on_each_member's_sign": {"agree": 2, "disagree": 0}, "on_each_pair's_order": {"agree": 1, "disagree": 0}}, "all methods": {"on_each_member's_sign": {"agree": 2, "disagree": 0}, "on_each_pair's_order": {"agree": 1, "disagree": 0}}, "HSE06-D3(BJ) against r²SCAN+rVV10": {"on_each_member's_sign": {"agree": 2, "disagree": 0}, "on_each_pair's_order": {"agree": 1, "disagree": 0}, "mean_difference": -0.175, "mean_absolute_difference_as_percent_of_the_mean_size": 12.2, "mean_absolute_difference_in_changes_between_members_as_percent_of_their_mean_size": 35.7}, "rev-vdW-DF2 against r²SCAN+rVV10": {"on_each_member's_sign": {"agree": 2, "disagree": 0}, "on_each_pair's_order": {"agree": 1, "disagree": 0}, "mean_difference": 0.245, "mean_absolute_difference_as_percent_of_the_mean_size": 17.0, "mean_absolute_difference_in_changes_between_members_as_percent_of_their_mean_size": 7.1}, "RPBE against r²SCAN+rVV10": {"on_each_member's_sign": {"agree": 2, "disagree": 0}, "on_each_pair's_order": {"agree": 1, "disagree": 0}, "mean_difference": 1.11, "mean_absolute_difference_as_percent_of_the_mean_size": 77.1, "mean_absolute_difference_in_changes_between_members_as_percent_of_their_mean_size": 14.3}, "ωB97M-V on a cluster against r²SCAN+rVV10": {"on_each_member's_sign": {"agree": 2, "disagree": 0}, "on_each_pair's_order": {"agree": 1, "disagree": 0}, "mean_difference": -0.05, "mean_absolute_difference_as_percent_of_the_mean_size": 3.5, "mean_absolute_difference_in_changes_between_members_as_percent_of_their_mean_size": 28.6}}}, {"quantity": "the reaction energy, in eV", "methods_and_checks": ["Plane-wave PAW DFT on slabs in the DFT code, with no zero-point terms. A learned potential proposed the structures, r²SCAN+rVV10 converged them, and any other method is a single point on those. This sort of step missed our check against measurements. Against 3 measured activation energies of hydrides' and HCl's sticking on Si(001) and Ge(001), with zero-point terms added and the lowest of our mechanisms for each, r²SCAN+rVV10 was off by 0.33 eV on average (98% of their mean size), and too low in each. On the same structures the error was 0.26 eV (77%) in HSE06-D3(BJ), 0.21 eV (62%) in rev-vdW-DF2, 0.19 eV (57%) in RPBE. An apparent activation energy of sticking is only a rough measure of the saddle's energy from the gas. RPBE has no dispersion term, so can put a state that dispersion binds, as it does a large adsorbed molecule, far too high. The methods' agreement is therefore also counted without it. A value “on a cluster” is a hybrid's on the slab, corrected to the named method on a cluster that is cut from it, and so isn't independent of that hybrid's."], "members": [{"member": "(001)-2×1, at the two atoms of one dimer (bare Ge and bare Ge)", "r²SCAN+rVV10": -1.92, "HSE06-D3(BJ)": -2.03, "rev-vdW-DF2": -1.51, "RPBE": -0.65, "ωB97M-V on a cluster": -2.01}, {"member": "(110), at two bonded surface atoms (bare Ge and bare Ge)", "r²SCAN+rVV10": -1.79, "HSE06-D3(BJ)": -1.95, "rev-vdW-DF2": -1.38, "RPBE": -0.57}], "agreement": {"margin": 0.03, "all methods but RPBE and ωB97M-V on a cluster": {"on_each_member's_sign": {"agree": 2, "disagree": 0}, "on_each_pair's_order": {"agree": 1, "disagree": 0}}, "all methods": {"on_each_member's_sign": {"agree": 2, "disagree": 0}, "on_each_pair's_order": {"agree": 1, "disagree": 0}}, "HSE06-D3(BJ) against r²SCAN+rVV10": {"on_each_member's_sign": {"agree": 2, "disagree": 0}, "on_each_pair's_order": {"agree": 1, "disagree": 0}, "mean_difference": -0.135, "mean_absolute_difference_as_percent_of_the_mean_size": 7.3, "mean_absolute_difference_in_changes_between_members_as_percent_of_their_mean_size": 38.5}, "rev-vdW-DF2 against r²SCAN+rVV10": {"on_each_member's_sign": {"agree": 2, "disagree": 0}, "on_each_pair's_order": {"agree": 1, "disagree": 0}, "mean_difference": 0.41, "mean_absolute_difference_as_percent_of_the_mean_size": 22.1, "mean_absolute_difference_in_changes_between_members_as_percent_of_their_mean_size": 0.0}, "RPBE against r²SCAN+rVV10": {"on_each_member's_sign": {"agree": 2, "disagree": 0}, "on_each_pair's_order": {"agree": 1, "disagree": 0}, "mean_difference": 1.25, "mean_absolute_difference_as_percent_of_the_mean_size": 67.1, "mean_absolute_difference_in_changes_between_members_as_percent_of_their_mean_size": 38.5}}}]}